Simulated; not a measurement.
{"formula": "Hf2NiAl3", "space_group": "R-3m", "property": "electron–phonon coupling and superconductivity", "method": {"name": "An attempt at harmonic phonons and their coupling to the electrons by linear response in r²SCAN, without spin–orbit coupling, and then at the isotropic Eliashberg equations, with an assumed μ* of 0.13, the conventional value (arXiv:cond-mat/9604124), which we take at the phonons' root mean square energy", "program": "dft", "known_error": "In our tests on 39 superconductors it gave 0.3 to 5.5 times the measured transition temperature, and typically 1.3 times, on 20 its λ was typically 1.5 times the value inferred from experiment, and a few metals that hardly superconduct, or don't, got transitions of up to 12 K."}, "caution": "Some of these results are doubtful; see the notes after them.", "structure": {"cell": {"a": 5.21, "c": 12.341}, "sites": [["Hf", "6c", 0, 0, 0.3735], ["Ni", "3a", 0, 0, 0], ["Al", "9d", 0.5, 0, 0.5]], "relaxed_in": "r²SCAN", "starting_structure": "a calculated one from the Materials Project"}, "values": {"electron_phonon_coupling_lambda": null, "superconducting_temperature_K": null}, "ground_state": {"method": "r²SCAN", "program": "dft", "energy_above_hull_meV_per_atom": 11, "magnetic_order": "antiferromagnetic"}, "notes_on_the_results": {"notes": ["No value is given. The ground state has moments, which a run in PBEsol didn't keep, and this calculation is of the crystal without them.", "The run's numbers follow all the same. They may be far off.", "The DFT code relaxed the crystal again in r²SCAN, where its volume is 0.2% smaller. Linear response gave its harmonic phonons and their coupling to the electrons, on a mesh that stands for a supercell 12 Å wide. The electrons' smearing of 0.4 eV, with which the phonons were calculated, can hide a weak charge-density wave. For the sums over the Fermi surface, the phonons and their coupling were interpolated onto a much denser mesh.", "Coupling: λ = 0.34, with 0.62 states per eV per atom at r²SCAN's Fermi level. The phonons that couple have a logarithmic mean of 16.3 meV and a root mean square of 21.1 meV, so λ⟨ω²⟩ = 151 meV². That product goes inversely as the mass of the atoms that move, so it weighs light atoms most, and compares the strength of scattering only between crystals of like masses. The highest phonon is 61.3 meV.", "Phonons under 14.2 meV give half of λ. By wavevector, the 45% of the zone that couples most strongly gives half. The three lowest of the 18 branches give 34%. By the atoms that move, Hf gives 0.19, Ni gives 0.07 and Al gives 0.08.", "Transition: the isotropic Eliashberg equations give none down to 0.1 K with an assumed repulsion of μ* = 0.13, and 0.25 K with 0.10.", "The coupling makes the electrons 1 + λ = 1.34 times as heavy, and with that their heat capacity over the temperature is γ = 11.75 mJ/(mol K²) per formula unit. The bands alone give a plasma energy of E = 3.9 eV and a Fermi speed of v = 0.38 × 10⁶ m/s, in the mean over directions. With no isotropic transition, no gap, penetration depth or coherence length is given.", "With an eighth of the points on the mesh for the Fermi surface, λ comes out 5% lower. That is usually mostly the coarser mesh's own error, and no error bar. The full mesh's density of states is within 3% of the converged one. The phonons' own mesh wasn't refined. At q = (0, 0, 1.5) and q = (0.5, 0, 0.5) in the reciprocal axes of the cell that is given, where a distortion would double the primitive cell, the phonons are merely interpolated, so an instability there could be missed.", "The remaining notes are on the crystal's structure and ground state.", "Only some starts reach its moments, and DFT often gives such a metal moments that the real one lacks, so this one's may not be real."]}, "run_times": {"this_property": ["r²SCAN single point, 2 runs (6 atoms): 3 s (98 k-points) and 21 s (1,024 k-points) on 4 vCPUs (Intel Xeon).", "r²SCAN relaxation (6 atoms, 432 k-points, 5 steps): 12 s on 4 vCPUs (AMD EPYC).", "r²SCAN DFPT electron–phonon coupling with its ground state, Boltzmann resistivity and Eliashberg equations (6 atoms, 432 k-points, 16-point q-mesh, 8,192-point fine k- and q-mesh): 53 min on 60 vCPUs (Intel Xeon).", "Together these used 53 vCPU-hours."]}}